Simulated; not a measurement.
{"formula": "Ca2Ir4GeAs3", "space_group": "P-4m2", "property": "relaxed structure and formation energy", "method": {"name": "r²SCAN", "program": "our DFT code", "known_error": "On compounds other than oxides and halides in our tests, it missed measured formation enthalpies by 0.06 eV per atom and volumes by 1.6% on average. Its competing phases and elements may have used any of our builds. Put on one zero, their energies agreed within 0.13 meV per atom in nine of ten, but about one magnetic run in fifty ended in another state."}, "notes": ["A learned potential took the relaxation's first steps, and DFT finished it. No distortion of lower symmetry was looked for, except any that an order of spins or orbitals brings, so the crystal may be unstable against one.", "The values with spin–orbit coupling rest on a further run, with no atom moved. All the others leave it out. In our tests on six compounds, our DFT code and VASP differed by 0.01 eV per atom on average in the coupling's effect on the formation energy.", "The hull is built from a list of measured and predicted phases of these elements, in the same method. Most of those were relaxed by a learned potential and then loosely by DFT, which in a few left the potential's cell as it was.", "In our tests the cohesive energies of 22 transition metals missed by 0.4 eV per atom on average, and a compound carries its elements' errors in proportion.", "The states at the Fermi level are averaged over about 0.1 eV.", "A label such as Ir1 counts that element's sites, in the structure's order.", "Our list of phases has no other structure of this formula, so none was compared."], "values": {"formation_energy_eV_per_atom": -0.669, "energy_above_hull_meV_per_atom": 62, "cohesive_energy_eV_per_atom": 5.18, "band_gap_eV": 0.0, "states_at_fermi_level_per_eV_per_atom": 0.31, "unenhanced_sommerfeld_coefficient_mJ_per_K2_per_mol_of_atoms": 0.72, "density_g_per_cm3": 10.65, "volume_Å3_per_atom": 17.88, "magnetic_order": "none", "formation_energy_with_spin_orbit_eV_per_atom": -0.655, "band_gap_with_spin_orbit_eV": 0.0, "states_at_fermi_level_with_spin_orbit_per_eV_per_atom": 0.32, "dimensions_of_bonding": 3, "is_polar": false, "nearest_neighbours_Å": {"Ir–As": 2.41, "Ir–Ge": 2.46, "Ca–As": 3.2}, "neighbours": {"Ca": "6 As (4 at 3.20 and 2 at 3.26 Å), 4 Ir at 3.20 Å and 2 Ge at 3.26 Å [CaAs₆ trigonal prism]", "Ir1 and Ir2": "4 As at 2.51 Å and 4 Ir at 2.96 Å [IrAs₄ tetrahedron]", "Ir3": "3 As (1 at 2.41 and 2 at 2.46 Å) and 2 Ge at 2.46 Å [IrAs₃, flat, with angles of 117 and 122°]", "Ge": "4 Ir at 2.46 Å, 4 As at 2.96 Å and 4 Ca at 3.26 Å", "As1": "4 Ir at 2.46 Å, 4 Ge at 2.96 Å and 4 Ca at 3.26 Å", "As2": "5 Ir (1 at 2.41 and 4 at 2.51 Å) and 4 Ca at 3.20 Å"}, "lowest_mixture_of_other_formulas": [{"formula": "Ca4Ir8As7", "space_group": "P2_1/m", "share_of_atoms": 0.653, "formation_energy_eV_per_atom": -0.728, "structure_is_from": "the Materials Project"}, {"formula": "CaIr2Ge2", "space_group": "I4/mmm", "share_of_atoms": 0.25, "formation_energy_eV_per_atom": -0.736, "structure_is_from": "the Materials Project"}, {"formula": "IrAs2", "space_group": "P2_1/c", "share_of_atoms": 0.075, "formation_energy_eV_per_atom": -0.555, "structure_is_from": "the Materials Project"}, {"formula": "Ca4As3", "space_group": "Pbam", "share_of_atoms": 0.022, "formation_energy_eV_per_atom": -1.372, "structure_is_from": "the Materials Project"}], "energy_above_that_mixture_meV_per_atom": 62}, "structure": {"cell": {"a": 4.192, "c": 10.175}, "sites": [["Ca", "2g", 0, 0.5, 0.2541], ["Ir", "1a", 0, 0, 0], ["Ir", "1b", 0.5, 0.5, 0], ["Ir", "2g", 0, 0.5, 0.6264], ["Ge", "1c", 0.5, 0.5, 0.5], ["As", "1d", 0, 0, 0.5], ["As", "2g", 0, 0.5, 0.8634]], "relaxed_in": "r²SCAN", "before_relaxation": {"source": "a calculated one from the Alexandria database", "space_group": "P-4m2", "cell": {"a": 4.223, "c": 10.304}, "sites": [["Ca", "2g", 0, 0.5, 0.2542], ["Ir", "1a", 0, 0, 0], ["Ir", "1b", 0.5, 0.5, 0], ["Ir", "2g", 0, 0.5, 0.627], ["Ge", "1c", 0.5, 0.5, 0.5], ["As", "1d", 0, 0, 0.5], ["As", "2g", 0, 0.5, 0.8636]]}}, "notes_on_the_results": {"notes": ["Through its 6 As, Ca shares faces with 2 Ca, edges with 2 Ca, 9 Ir and 2 Ge, and corners with 8 Ca (Ca–As–Ca 126 to 136°), 10 Ir and 4 Ge. Through their 4 As, Ir1 and Ir2 each share edges with 4 Ca and 4 Ir, and corners with 8 Ca and 8 Ir (Ir–As–Ir 113 to 124°). Through its 3 As, Ir3 shares edges with 5 Ca and 2 Ge, and corners with 2 Ca, 10 Ir (Ir–As–Ir 106 to 124°) and 4 Ge. Through its 4 As, Ge shares edges with 4 Ca, 4 Ir and 4 Ge, and corners with 8 Ca, 8 Ir and 4 Ge (Ge–As–Ge 180°).", "The formation energy is relative to fcc Ca, fcc Ir, diamond Ge and black As (not its usual form).", "No lower state came from starting with parallel spins."]}, "run_times": {"relaxation_and_ground_state": ["The learned potential PET-MAD, first guess at the structure, which DFT may not use (10 atoms): 14 s on 4 vCPUs (AMD EPYC).", "Our DFT code, r²SCAN single point, 5 runs (10 atoms): from 15 s (64 k-points, spin-polarised) to 24 s (486 k-points) on 4 vCPUs (AMD EPYC), summing to 98 s.", "Our DFT code, r²SCAN relaxation (10 atoms, 256 k-points, 7 steps): 15 s on 16 vCPUs (AMD EPYC).", "Our DFT code, r²SCAN single point with band energies (10 atoms, 256 k-points, bands at 126 k-points): 18 s on 16 vCPUs (AMD EPYC).", "Our DFT code, r²SCAN single point with density of states (10 atoms, 147 k-points, 1,176-point k-mesh for the density of states): 40 s on 4 vCPUs (AMD EPYC).", "Our DFT code, r²SCAN+SOC single point with density of states (10 atoms, 147 k-points, 1,176-point k-mesh for the density of states): 40 s on 16 vCPUs (AMD EPYC).", "Together these used 30 vCPU-minutes."]}}